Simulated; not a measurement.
{"formula": "CrIrSe4", "space_group": "P2_1/c", "property": "relaxed structure and formation energy", "method": {"name": "r²SCAN", "program": "dft", "known_error": "On magnetic metals in our tests, it missed measured formation enthalpies by 0.08 eV per atom and volumes by 2% on average. Its competing phases and elements may have used any of our builds. Put on one zero, their energies agreed within 0.13 meV per atom in nine of ten, but about one magnetic run in fifty ended in another state."}, "notes": ["A learned potential took the relaxation's first steps, and DFT finished it. No distortion of lower symmetry was looked for, except any that an order of spins or orbitals brings, so the crystal may be unstable against one.", "The values with spin–orbit coupling rest on a further run, with no atom moved and the spins started along c. All the others leave it out.", "The hull is built from a list of measured and predicted phases of these elements, in the same method. Most of those were relaxed by a learned potential and then loosely by DFT, which in a few left the potential's cell as it was.", "In our tests the cohesive energies of 22 transition metals missed by 0.4 eV per atom on average, and a compound carries its elements' errors in proportion.", "The states at the Fermi level are averaged over about 0.1 eV.", "A label such as Se1 counts that element's sites, in the structure's order.", "Our list of phases has no other structure of this formula, so none was compared.", "Without a U, r²SCAN can turn an insulating sulfide or selenide with moments into a metal, as r²SCAN did GaV₄S₈ in our tests, though most such metals had no gap in HSE06 either.", "r²SCAN can give a metal moments that are too large, or that the real one lacks, and can choose the wrong order."], "caution": "Some of these results are doubtful; see the notes after them.", "values": {"formation_energy_eV_per_atom": -0.438, "energy_above_hull_meV_per_atom": 124, "cohesive_energy_eV_per_atom": 3.89, "band_gap_eV": 0.0, "states_at_fermi_level_per_eV_per_atom": 0.39, "unenhanced_sommerfeld_coefficient_mJ_per_K2_per_mol_of_atoms": 0.92, "density_g_per_cm3": 8.41, "volume_Å3_per_atom": 18.43, "magnetic_order": "ferromagnetic", "kind_of_order_is_decided_in_this_method": false, "net_moment_μB_per_formula_unit": 1.51, "formation_energy_with_spin_orbit_eV_per_atom": -0.435, "band_gap_with_spin_orbit_eV": 0.0, "states_at_fermi_level_with_spin_orbit_per_eV_per_atom": 0.38, "dimensions_of_bonding": 3, "is_polar": false, "nearest_neighbours_Å": {"Cr–Se": 2.48, "Ir–Se": 2.5}, "neighbours": {"Cr": "6 Se (2 at 2.48, 2 at 2.49 and 2 at 2.50 Å) [CrSe₆ octahedron, angles 83 to 97°]", "Ir": "6 Se at 2.50 Å [IrSe₆ octahedron, angles 84 to 96°]", "Se1": "2 Cr at 2.48 and 2.49 Å, 1 Ir at 2.50 Å and 1 Se at 2.76 Å", "Se2": "2 Ir at 2.50 Å, 1 Cr at 2.50 Å and 1 Se at 2.76 Å"}, "lowest_mixture_of_other_formulas": [{"formula": "Ir3Se8", "space_group": "R-3", "share_of_atoms": 0.458, "formation_energy_eV_per_atom": -0.354, "structure_is_from": "the Materials Project"}, {"formula": "Cr2Se3", "space_group": "R-3", "share_of_atoms": 0.417, "formation_energy_eV_per_atom": -0.834, "structure_is_from": "the Materials Project"}, {"formula": "IrSe2", "space_group": "Pnma", "share_of_atoms": 0.125, "formation_energy_eV_per_atom": -0.416, "structure_is_from": "the Materials Project"}], "energy_above_that_mixture_meV_per_atom": 124}, "structure": {"cell": {"a": 6.065, "b": 6.032, "c": 6.045, "beta": 90.63}, "sites": [["Cr", "2a", 0, 0, 0], ["Ir", "2d", 0.5, 0, 0.5], ["Se", "4e", 0.1301, 0.1327, 0.3688], ["Se", "4e", 0.3668, 0.6307, 0.3668]], "relaxed_in": "r²SCAN", "before_relaxation": {"source": "a calculated one from the Alexandria database", "space_group": "P2_1/c", "cell": {"a": 6.04, "b": 6.012, "c": 6.021, "beta": 90.3}, "sites": [["Cr", "2a", 0, 0, 0], ["Ir", "2d", 0.5, 0, 0.5], ["Se", "4e", 0.1233, 0.132, 0.3685], ["Se", "4e", 0.3654, 0.6244, 0.3737]]}}, "notes_on_the_results": {"notes": ["Through its 6 Se, Cr shares corners with 4 Cr (Cr–Se–Cr 118°) and 8 Ir. Through its 6 Se, Ir shares corners with 8 Cr and 4 Ir (Ir–Se–Ir 117°).", "The formation energy is relative to antiferromagnetic bcc Cr, fcc Ir and trigonal Se.", "The magnetic order is undecided, since the lowest states are too close to rank with confidence."]}, "run_times": {"relaxation_and_ground_state": ["The learned potential PET-OMat, first guess at the structure, which DFT may not use (12 atoms): 11 s on 4 vCPUs (AMD EPYC).", "r²SCAN single point, 2 runs (12 atoms): 8 s (128 k-points, light settings) and 11 s (48 k-points, spin-polarised) on 4 vCPUs (AMD EPYC).", "r²SCAN single point, 14 runs (spin-polarised): from 17 s (12 atoms, 128 k-points, light settings) to 1.7 min (24 atoms, 64 k-points, light settings) on 16 vCPUs (Intel Xeon), summing to 9.3 min.", "r²SCAN relaxation, 3 runs (spin-polarised): from 46 s (12 atoms, 200 k-points, 6 steps) to 3.4 min (24 atoms, 100 k-points, 6 steps) on 16 vCPUs (Intel Xeon), summing to 5.8 min.", "r²SCAN single point with band energies (12 atoms, 392 k-points, bands at 281 k-points, spin-polarised): 80 s on 16 vCPUs (Intel Xeon).", "r²SCAN single point with density of states (12 atoms, 90 k-points, 720-point k-mesh for the density of states, spin-polarised): 35 s on 16 vCPUs (Intel Xeon).", "r²SCAN+SOC single point with density of states (12 atoms, 90 k-points, 720-point k-mesh for the density of states): 2.9 min on 16 vCPUs (Intel Xeon).", "Together these used 5.3 vCPU-hours."]}}